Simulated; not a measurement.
{"formula": "NaTlNiF6", "space_group": "P-31c", "property": "Bader charges", "method": {"name": "r²SCAN+U (U = 2.4 eV on Ni), with Bader's analysis of the density", "program": "our DFT code", "known_error": "In our tests on over 100 crystals, our DFT code's and VASP's mean charges of an element differed by 0.01 e in the median, and by about 0.3 e at most, in perchlorates, where our DFT code's match a calculation with all the electrons."}, "notes": ["A Bader charge is not an oxidation state: in a salt it's usually smaller, and in an alloy it also counts how the atoms share the space.", "Our own script averages the atoms' charges, and gives any maximum of the density on a bond between two like atoms of a non-metal or metalloid to those atoms.", "The values leave out spin–orbit coupling.", "The remaining notes are on the crystal's structure and ground state.", "In our tests on five chlorides and bromides, the gap in r²SCAN with a U was up to 1.5 eV too narrow. We have tested no fluoride, whose gap may be several eV too narrow.", "r²SCAN+U can choose the wrong magnetic order, or give one to a crystal that really has none."], "caution": "The crystal's structure or ground state is in some doubt; see the notes after the results.", "values": {"mean_charges_e": {"Na": 0.92, "Tl": 1.93, "Ni": 1.49, "F": -0.72}, "mean_basin_volumes_Å3": {"Na": 8.4, "Tl": 15.6, "Ni": 8.8, "F": 15.2}}, "structure": {"cell": {"a": 5.538, "c": 9.329}, "sites": [["Na", "2b", 0, 0, 0], ["Tl", "2c", "1/3", "2/3", 0.25], ["Ni", "2d", "2/3", "1/3", 0.25], ["F", "12i", 0.0237, 0.3647, 0.6342]], "relaxed_in": "r²SCAN+U (U = 2.4 eV on Ni)", "starting_structure": "a calculated one from the Alexandria database"}, "ground_state": {"method": "r²SCAN+U", "program": "our DFT code", "energy_above_hull_meV_per_atom": 32, "magnetic_order": "ferromagnetic", "kind_of_order_is_decided_in_this_method": false}, "notes_on_the_results": {"notes": ["The remaining notes are on the crystal's structure and ground state.", "The magnetic order is undecided, since the lowest states are too close to rank with confidence."]}, "run_times": {"this_property": ["Our DFT code, r²SCAN+U single point with Bader charges (18 atoms, 196 k-points, spin-polarised): 19 s on 16 vCPUs (Intel Xeon)."]}}